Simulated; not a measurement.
{"material": "Fm-3m Al(110) on P4/mbm Nb₃Si₂(110)", "family": "joints between two conductors", "design": {"substrate": "Nb3Si2", "film": "Al", "fit": 1}, "method": "One abrupt interface between two stoichiometric slabs in vacuum, at 0 K, with the film strained to the substrate. Indices are on the axes of each space group's standard setting. Each crystal was relaxed beforehand in r²SCAN+rVV10 in VASP. The learned potential PET-MAD ranked its faces and endings, and with D3 chose the arrangement, and but for magnetic metals and some other magnets set the film's thinning and inner displacements and each slab's far face, which DFT holds as they are. r²SCAN+rVV10 in our DFT code (PAW, 480 eV, dipole correction) relaxed up to 6 Å on each side of the interface, and the same atoms of each slab alone, for up to three pairs of endings. The values are those of the pair with the highest work of separation less the cost of its two cuts, which is the potential's less what the bare slabs gain in DFT.", "check_against_measurements": {"summary": "The works were compared with published values for 30 pairs. The 6 pairs of solid elements, whose values rest on estimated surface energies, were 0.27 J/m² off (root mean square), but the 24 of a metal on a carbide, nitride or boride, mostly measured as liquid drops and then raised by 28% (the median by which the solid metals' calculated surface energies exceed their liquids' measured surface tensions), were 1.3 J/m² too high on average, and their differences hardly beat predicting none (1.15 against 1.26 J/m²). The work functions of 41 faces, nearly all of elements, were 0.31 eV off, and 0.11 eV too low on average. Works between other compounds, and the distance, are unchecked. About a fifth of the library was added after this comparison: most of its magnets, ordered alloys and semimetals, every crystal of over 24 atoms, and those with Pr, Nd or a noble gas.", "properties": {"work of separation": {"bar": "missed, with an error in a change of 1.18 J/m², against a bar of 0.45 and 1.44 for predicting no change", "least_change_taken_as_resolved": "1.45 J/m²"}, "contact potential": {"bar": "missed, with an error in a change of 0.41 eV, against a bar of 0.30 and 0.82 for predicting no change", "least_change_taken_as_resolved": "0.45 eV"}}}, "warnings": ["Nothing tests how far the two crystals would react in time, or whether this interface could be grown. Other faces, endings or oxygen contents can give very different values."], "caution": "Some of these results are doubtful; see the notes after them.", "substrate": {"formula": "Nb3Si2", "space_group": "P4/mbm", "lattice_lengths_A": [6.72, 6.72, 3.497], "face": "(110)", "cells_in_the_ending": 1, "outer_planes_before_relaxing": "Si, Nb at 0.4 Å, Nb₂ at 1.2 Å, Nb at 1.9 Å", "on_the_relaxed_bare_face": "each element's outermost atom lies at a depth of 0.0 Å for Si and 0.6 Å for Nb", "bare_work_function_eV": 4.61}, "film": {"formula": "Al", "space_group": "Fm-3m", "lattice_lengths_A": [3.978, 3.978, 3.978], "face": "(110)", "cells_in_the_ending": 1, "outer_planes_before_relaxing": "Al, Al at 1.4 Å, Al at 2.8 Å", "note": "The lattice lengths are the unstrained crystal's, and the bare levels the strained film's.", "bare_work_function_eV": 4.19}, "fit": "6 cells of Al(110) on 2 of Nb₃Si₂(110), with [1-1-1] along [001], in 66.5 Å² and 114 atoms; the film is strained by +1.5% and −2.5% in the plane and +0.9% along its normal", "values": {"work_of_separation_J_per_m2": 3.36, "shortest_distance_across_A": 2.48, "contact_potential_eV": -0.42}, "standard_errors": {}, "definitions": {"work_of_separation_J_per_m2": "The energy to part the interface into two relaxed slabs, with the film still strained.", "shortest_distance_across_A": "The shortest distance between an atom of the substrate and one of the film.", "contact_potential_eV": "The film's work function less the substrate's, on the bare faces that join."}, "search": ["the learned potential PET-MAD, with D3's dispersion, relaxed 30 placings of 3 pairs of endings, and has a work of separation of 3.85 J/m² for this one", "Nb₃Si₂ ends, before relaxing and in one cell of its face, in Si, Nb at 0.4 Å, Nb₂ at 1.2 Å, Nb at 1.9 Å"], "other_endings": ["in the same DFT with Nb₃Si₂ ending in NbSi, Si at 1.2 Å, Nb at 1.6 Å, Nb₂ at 2.4 Å (the cut goes through a plane of Nb₂Si₂, and leaves it partly filled, with NbSi), which ranks 0.65 J/m² behind: contact potential −0.32 eV and work of separation 2.76 J/m², with a bare work function of 4.51 eV for Nb₃Si₂ and Al–Si nearest across (its joined cell's furthest atom, of Al, moved 2.33 Å; less sure, for a rearranged joined cell)", "in the same DFT with Nb₃Si₂ ending in Nb₂Si₂, Si at 1.2 Å, Nb at 1.6 Å, Nb₂ at 2.4 Å, which ranks 1.23 J/m² behind: contact potential −0.28 eV and work of separation 2.12 J/m², with a bare work function of 4.47 eV for Nb₃Si₂ and Al–Si nearest across (its joined cell's furthest atom, of Al, moved 0.36 Å)"], "bonding": "shortest distance across 2.48 Å (Al–Si, the film's atom first); contacts within 1.17 times their covalent radii and 0.7 Å of both atoms' shortest: Al–Si 10.5 per nm² at 2.48–2.66 Å, Al–Nb 36.1 per nm² at 2.63–3.20 Å", "structure": {"cell_A": [[6.995, 0.0, 0.0], [0.0, 9.503, 0.0], [0.0, 0.0, 40.32]], "symbols": "Nb Nb Si Si Si Nb Nb Nb Nb Si Nb Nb Si Si Si Nb Nb Nb Nb Si Nb Nb Si Si Si Nb Nb Nb Nb Si Nb Nb Si Si Si Nb Nb Nb Nb Si Nb Nb Si Si Si Nb Nb Nb Nb Si Nb Nb Si Si Si Nb Nb Nb Nb Si Al Al Al Al Al Al Al Al Al Al Al Al Al Al Al Al Al Al Al Al Al Al Al Al Al Al Al Al Al Al Al Al Al Al Al Al Al Al Al Al Al Al Al Al Al Al Al Al Al Al Al Al Al Al", "substrate_atoms": 60, "positions_from_the_learned_potential_A": [[1.75, 4.08, 7.77], [1.75, 0.67, 7.77], [6.99, 5.94, 7.38], [0.0, 8.32, 7.38], [6.99, 2.38, 8.59], [1.75, 7.13, 9.09], [6.99, 0.0, 9.85], [6.99, 4.75, 9.85], [1.75, 2.38, 10.63], [6.99, 7.13, 11.02], [1.75, 8.76, 12.22], [1.75, 5.5, 12.22], [0.0, 1.17, 12.22], [0.0, 3.58, 12.22], [0.0, 7.13, 13.43], [1.75, 2.38, 13.86], [0.0, 4.75, 14.6], [0.0, 0.0, 14.6], [1.75, 7.13, 15.34], [0.01, 2.38, 15.76], [1.75, 4.03, 16.93], [1.75, 0.72, 16.93], [6.97, 5.92, 16.95], [6.96, 8.33, 16.97], [0.09, 2.38, 18.16], [1.74, 7.12, 18.48], [0.03, 0.02, 19.34], [0.01, 4.75, 19.33], [1.78, 2.4, 20.17], [0.21, 7.12, 20.57], [5.25, 4.08, 7.77], [5.25, 0.67, 7.77], [3.5, 5.94, 7.38], [3.5, 8.32, 7.38], [3.5, 2.38, 8.59], [5.25, 7.13, 9.09], [3.5, 0.0, 9.85], [3.5, 4.75, 9.85], [5.25, 2.38, 10.63], [3.5, 7.13, 11.02], [5.25, 8.76, 12.22], [5.25, 5.5, 12.22], [3.5, 1.17, 12.22], [3.5, 3.58, 12.22], [3.5, 7.13, 13.43], [5.25, 2.38, 13.86], [3.5, 4.75, 14.6], [3.5, 0.0, 14.6], [5.25, 7.13, 15.33], [3.49, 2.38, 15.76], [5.25, 3.98, 16.94], [5.25, 0.77, 16.94], [3.53, 5.92, 16.97], [3.53, 8.32, 16.96], [3.44, 2.39, 18.16], [5.25, 7.1, 18.62], [3.45, 0.02, 19.3], [3.52, 4.74, 19.36], [5.27, 2.35, 19.91], [3.24, 7.17, 20.55], [4.56, 1.72, 32.94], [6.89, 0.93, 31.6], [6.9, 8.06, 30.13], [6.9, 0.93, 28.75], [4.57, 1.72, 27.3], [6.87, 0.97, 25.85], [4.49, 1.84, 24.41], [6.59, 1.06, 22.16], [3.81, 1.13, 21.84], [4.56, 6.47, 32.94], [6.89, 5.68, 31.6], [6.9, 3.31, 30.13], [6.9, 5.68, 28.75], [4.57, 6.48, 27.3], [6.94, 5.67, 25.9], [4.6, 6.32, 24.44], [6.98, 5.92, 23.18], [5.19, 5.79, 21.26], [6.89, 3.31, 32.94], [2.23, 2.51, 31.6], [2.23, 0.14, 30.13], [2.24, 2.52, 28.75], [6.9, 3.31, 27.3], [2.18, 2.5, 25.84], [6.75, 3.36, 24.49], [1.81, 2.4, 23.07], [6.69, 3.63, 21.85], [6.89, 8.06, 32.94], [2.23, 7.26, 31.6], [2.23, 4.89, 30.13], [2.24, 7.27, 28.75], [6.9, 8.06, 27.3], [2.28, 7.24, 25.91], [0.05, 8.14, 24.55], [2.41, 7.22, 23.08], [5.24, 8.59, 21.02], [2.23, 4.89, 32.94], [4.56, 4.1, 31.6], [4.57, 1.72, 30.13], [4.57, 4.1, 28.75], [2.23, 4.89, 27.3], [4.52, 4.09, 25.93], [2.33, 4.79, 24.31], [3.93, 3.67, 22.09], [1.83, 5.11, 21.4], [2.23, 0.14, 32.94], [4.56, 8.85, 31.6], [4.57, 6.47, 30.13], [4.57, 8.85, 28.75], [2.23, 0.14, 27.3], [4.56, 8.87, 26.01], [2.25, 0.12, 24.37], [4.74, 8.79, 23.47], [1.7, 9.15, 21.43]], "relaxed_positions_A": [[1.75, 4.08, 7.77], [1.75, 0.67, 7.77], [6.99, 5.94, 7.38], [0.0, 8.32, 7.38], [6.99, 2.38, 8.59], [1.75, 7.13, 9.09], [6.99, 0.0, 9.85], [6.99, 4.75, 9.85], [1.75, 2.38, 10.63], [6.99, 7.13, 11.02], [1.75, 8.76, 12.22], [1.75, 5.5, 12.22], [0.0, 1.17, 12.22], [0.0, 3.58, 12.22], [0.0, 7.13, 13.43], [1.75, 2.38, 13.86], [0.0, 4.75, 14.6], [0.0, 0.0, 14.6], [1.75, 7.13, 15.35], [0.0, 2.38, 15.77], [1.75, 4.04, 16.94], [1.74, 0.72, 16.95], [6.97, 5.91, 16.96], [6.97, 8.34, 16.97], [0.07, 2.39, 18.2], [1.74, 7.11, 18.47], [0.02, 0.04, 19.35], [0.01, 4.75, 19.35], [1.76, 2.42, 20.25], [0.21, 7.12, 20.6], [5.25, 4.08, 7.77], [5.25, 0.67, 7.77], [3.5, 5.94, 7.38], [3.5, 8.32, 7.38], [3.5, 2.38, 8.59], [5.25, 7.13, 9.09], [3.5, 0.0, 9.85], [3.5, 4.75, 9.85], [5.25, 2.38, 10.63], [3.5, 7.13, 11.02], [5.25, 8.76, 12.22], [5.25, 5.5, 12.22], [3.5, 1.17, 12.22], [3.5, 3.58, 12.22], [3.5, 7.13, 13.43], [5.25, 2.38, 13.86], [3.5, 4.75, 14.6], [3.5, 0.0, 14.6], [5.24, 7.12, 15.34], [3.5, 2.38, 15.78], [5.25, 4.0, 16.97], [5.25, 0.75, 16.96], [3.52, 5.91, 16.98], [3.52, 8.34, 16.98], [3.44, 2.39, 18.2], [5.25, 7.11, 18.6], [3.43, 0.03, 19.34], [3.53, 4.74, 19.39], [5.26, 2.36, 19.96], [3.23, 7.19, 20.6], [4.59, 1.73, 32.97], [6.92, 0.93, 31.64], [6.93, 8.07, 30.16], [6.93, 0.94, 28.78], [4.6, 1.73, 27.33], [6.91, 0.96, 25.87], [4.52, 1.82, 24.46], [6.51, 1.09, 22.33], [3.77, 1.11, 21.9], [4.59, 6.48, 32.97], [6.92, 5.69, 31.64], [6.93, 3.31, 30.16], [6.93, 5.69, 28.78], [4.6, 6.48, 27.33], [6.97, 5.69, 25.94], [4.63, 6.3, 24.49], [6.99, 5.93, 23.2], [5.19, 5.8, 21.29], [6.92, 3.31, 32.97], [2.26, 2.52, 31.64], [2.27, 0.15, 30.16], [2.27, 2.52, 28.78], [6.93, 3.32, 27.33], [2.21, 2.5, 25.9], [6.77, 3.38, 24.55], [1.8, 2.39, 23.13], [6.71, 3.64, 21.9], [6.92, 8.06, 32.97], [2.26, 7.27, 31.64], [2.27, 4.9, 30.16], [2.27, 7.27, 28.78], [6.93, 8.07, 27.33], [2.31, 7.24, 25.93], [0.07, 8.15, 24.57], [2.41, 7.23, 23.12], [5.26, 8.6, 21.07], [2.26, 4.9, 32.97], [4.59, 4.1, 31.64], [4.6, 1.73, 30.16], [4.6, 4.11, 28.78], [2.27, 4.9, 27.33], [4.55, 4.09, 25.96], [2.35, 4.8, 24.39], [3.95, 3.68, 22.22], [1.85, 5.12, 21.45], [2.26, 0.15, 32.97], [4.59, 8.85, 31.64], [4.6, 6.48, 30.16], [4.6, 8.86, 28.78], [2.27, 0.15, 27.33], [4.59, 8.86, 26.04], [2.3, 0.13, 24.45], [4.73, 8.76, 23.51], [1.62, 9.18, 21.51]], "largest_force_eV_per_A": 0.058}, "notes_on_the_results": {"warnings": ["The joined cell has rearranged, moving an atom of Al in Al by 1.9 Å, and another search could end elsewhere."]}, "run_times": ["structure search with the learned potential PET-MAD and D3 (114 atoms): 208 s on 16 vCPUs (Intel Xeon).", "r²SCAN+rVV10 relaxation of a slab in our DFT code, 7 runs (54 to 114 atoms): 26 to 239 s each on 16 vCPUs (AMD EPYC, Intel Xeon).", "r²SCAN+rVV10 single point of a slab in our DFT code, 7 runs (54 to 114 atoms): 22 to 198 s each on 16 vCPUs (AMD EPYC, Intel Xeon)."]}